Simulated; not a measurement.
{"formula": "TlSbP2Se6", "space_group": "P2_1", "property": "Mössbauer parameters", "of": {"nucleus": "121Sb"}, "method": {"name": "r²SCAN+rVV10", "program": "dft", "known_error": "In our tests its isomer shifts missed 16 measured ones by 0.5 mm/s on average, and its quadrupole couplings missed 83 measured ones of various elements, three of them Sb's, by 10% in the median."}, "notes": ["The parameters are for atoms at rest. Velocities are for the γ ray of 37.13 keV. The coupling is eQVzz, for the ground level's tabulated quadrupole moment Q of −543 mb (Stone, IAEA, INDC(NDS)-0833, 2021).", "The isomer shift is against InSb, from the density at the nucleus by a straight line that is fitted to the measured shifts of 16 sites. In our tests that line put InSb itself at +0.47 mm/s, and not at zero. How well it ranks similar crystals hasn't been tested.", "Spin–orbit coupling is left out, which can move the gradients at and beside Tl and Sb. In our tests it moved some heavy elements' by next to nothing, and Bi's in Bi₂Se₃ by over half.", "The remaining notes are on the crystal's structure and ground state.", "The gap in r²SCAN+rVV10 is typically 20 to 30% too narrow, by our tests."], "values": {"sites": {"Sb": {"isomer_shift_mm_per_s": -6.28, "quadrupole_coupling_mm_per_s": 5.33, "Vzz_1e21_V_per_m2": -12.2, "asymmetry": 0.16, "Vzz_axis": "at 48° to its shortest bond (to Se)"}}}, "structure": {"cell": {"a": 6.867, "b": 7.917, "c": 9.946, "beta": 90.57}, "sites": [["Tl", "2a", 0.1873, 0, 0.0028], ["Sb", "2a", 0.3176, 0.7172, 0.4847], ["P", "2a", 0.1943, 0.2945, 0.3213], ["P", "2a", 0.3017, 0.5068, 0.1902], ["Se", "2a", 0.0768, 0.7011, 0.7634], ["Se", "2a", 0.086, 0.7041, 0.2254], ["Se", "2a", 0.1533, 0.4147, 0.5238], ["Se", "2a", 0.3394, 0.4115, 0.9924], ["Se", "2a", 0.4214, 0.0967, 0.3208], ["Se", "2a", 0.4315, 0.0873, 0.6967]], "relaxed_in": "r²SCAN+rVV10", "starting_structure": "a calculated one from the Materials Project"}, "ground_state": {"method": "r²SCAN+rVV10", "program": "dft", "energy_above_hull_meV_per_atom": 0, "magnetic_order": "none"}, "notes_on_the_results": {"notes": ["By Löwdin's projections, Sb's valence shell holds 1.90 s and 2.44 p electrons, of which the p orbital along the axis of Vzz holds 0.89 electrons, and the two across it 0.77 each on average. These counts move charge from anions to cations, so they compare only between sites with like neighbours, and to about 0.03 electron. In our tests an imbalance of under 0.2 electron followed the gradient poorly. In a few test crystals an s electron was worth about −19 mm/s of shift, and a p electron +1."]}, "run_times": {"this_property": ["r²SCAN+rVV10 single point with electric field gradients (20 atoms, 72 k-points): 28 s on 16 vCPUs (AMD EPYC).", "r²SCAN+rVV10 single point (20 atoms, 72 k-points): 45 s on 16 vCPUs (AMD EPYC).", "Together these used 19 vCPU-minutes."]}}